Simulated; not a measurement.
{"formula": "CuNiO2", "space_group": "C2/m", "property": "band gap and magnetic moments under pressure", "method": {"name": "r²SCAN+U (U = 2.4 eV on Ni), from cells of slightly less and more volume with the shape and atoms relaxed, at 0 K", "program": "dft", "known_error": "In our tests of r²SCAN on nine mostly stiff crystals without moments, the gap's dE/d ln V was on average 1.0 eV from the measured one and its dE/dP 7 meV per GPa, though a soft crystal's error per GPa can be many times that, and those tests say nothing of a magnet's slopes."}, "notes": ["The remaining notes are on the crystal's structure and ground state.", "r²SCAN binds monovalent Cu in oxides too weakly against divalent Cu and the metal, by about 0.1 eV for each Cu atom in our test against measurement. So it makes Cu₂O unstable against CuO and Cu, though the real one is stable.", "r²SCAN+U can choose the wrong magnetic order, or give one to a crystal that really has none."], "caution": "Some of these results are doubtful; see the notes after them.", "structure": {"cell": {"a": 5.47, "b": 2.825, "c": 5.603, "beta": 117.26}, "sites": [["Cu", "2a", 0, 0, 0], ["Ni", "2c", 0, 0, 0.5], ["O", "4i", 0.4201, 0, 0.7312]], "relaxed_in": "r²SCAN+U (U = 2.4 eV on Ni)", "starting_structure": "a calculated one from the Materials Project"}, "values": {"gap_slope_with_pressure_meV_per_GPa": -6.8, "gap_slope_with_log_volume_eV": 1.11, "least_direct_gap_slope_with_log_volume_eV": 0.26, "log_moment_slope_with_log_volume": 0.22, "hydrostatic_bulk_modulus_GPa": 162}, "ground_state": {"method": "r²SCAN+U", "program": "dft", "energy_above_hull_meV_per_atom": 31, "band_gap_eV": 1.15, "magnetic_order": "antiferromagnetic"}, "notes_on_the_results": {"notes": ["With 2% less and more volume (steps of 0.02 in ln V), and the shape and atoms relaxed, in the same magnetic order, the pressure changes by +3.35 and −3.11 GPa, which is a bulk modulus of 162 GPa. Each 1% of volume changes a by 0.55%, b by 0.16% and c by 0.08%, and the angles too.", "The r²SCAN+U gap changes by −25 meV when squeezed and by +19 meV when stretched, so dE/d ln V is 1.11 eV and dE/dP is −6.8 meV per GPa.", "The least direct gap changes by −8 meV when squeezed and by +2 meV when stretched, so its dE/d ln V is 0.26 eV and its dE/dP is −1.6 meV per GPa. The two sides differ, so that slope is rough.", "The integral of the spin density's size, which is 0.67 μB per atom, changes by −0.45% when squeezed and by +0.44% when stretched, so d ln m/d ln V is 0.22.", "A slope of under 1 eV in the volume is within the method's error, so even its sign is unsure.", "The remaining notes are on the crystal's structure and ground state.", "A non-collinear magnetic order, of which none was calculated, is likely to be lower.", "The crystal has moments on Cu, which has no U, and in our tests on such compounds the gap in r²SCAN+U was typically a third of HSE06's."]}, "run_times": {"this_property": ["r²SCAN+U relaxation in a fixed cell, 7 runs (8 atoms, 480 k-points, spin-polarised): from 12 s (1 step) to 22 s (4 steps) on 16 vCPUs (AMD EPYC), summing to 1.9 min.", "r²SCAN+U single point with band energies, 3 runs (8 atoms, 480 k-points, spin-polarised): from 10 s to 12 s (both of those: bands at 104 k-points) on 16 vCPUs (AMD EPYC), summing to 34 s.", "Together these used 40 vCPU-minutes."]}}